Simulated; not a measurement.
{"formula": "MgSeO4·H2O", "space_group": "C2/c", "property": "lattice thermal conductivity", "of": {"temperature_K": 600}, "method": {"name": "the phonons' Boltzmann equation with three-phonon, four-phonon and isotope scattering, and wave-like tunnelling between branches, on forces from r²SCAN", "program": "The DFT code, phono3py 4.13 and FourPhonon 1.3, with our own scripts for the force constants", "known_error": "In our tests near 300 K, some in PBEsol, crystals that were too anharmonic for this method or had imaginary modes came out at 0.3 to 4 times the measured value."}, "notes": ["The crystal is taken as perfectly ordered, and any mixing of its elements on one kind of site, as in a solid solution, would usually lower the conductivity, and greatly if their masses differ widely.", "An element's sites are numbered in the order in which the structure lists them.", "Wavevectors q are in the reciprocal axes of the conventional cell.", "The remaining notes are on the crystal's structure and ground state.", "The gap in r²SCAN is typically 20 to 30% too narrow, by our tests."], "caution": "Some of these results are doubtful; see the notes after them.", "values": {"conductivity_W_per_m_K": null}, "structure": {"cell": {"a": 6.954, "b": 8.146, "c": 7.629, "beta": 116.55}, "sites": [["Mg", "4c", 0.25, 0.25, 0], ["H", "8f", 0.0807, 0.0514, 0.7026], ["Se", "4e", 0, 0.4162, 0.25], ["O", "4e", 0, 0.8759, 0.25], ["O", "8f", 0.0176, 0.3029, 0.0815], ["O", "8f", 0.2165, 0.4669, 0.8496]], "relaxed_in": "r²SCAN", "starting_structure": "a calculated one from the Materials Project"}, "ground_state": {"method": "r²SCAN", "program": "dft", "energy_above_hull_meV_per_atom": 0, "magnetic_order": "none"}, "notes_on_the_results": {"notes": ["The conductivity isn't settled, since the calculation gives its phonons a mean width of 9.9% of their frequencies, which is too wide for the method, whose limit is 8%. That width may be the method's error, since the crystal has stiff bonds, with phonons up to 3345 cm⁻¹, and where such bonds swing, as in a molecular ion, this method can overstate four-phonon scattering. Without four-phonon scattering, whose calculated rates are unsure once they are so high, the mean width would be 3.8%. The fitted force constants give no imaginary phonon.", "The solution itself came to 1.91 W/(m K), as a mean over directions. That and the figures below may be far off, and count as no values. In our tests, crystals that were too anharmonic mostly came out at 0.4 to 0.9 times their measured conductivities, but CuI at 4 times. The force constants were fitted to the forces in 78 randomly displaced supercells, with Born charges found by perturbation theory with r²SCAN.", "By direction, the solution came to 2.34 W/(m K) along a, 1.82 along b and 2.15 along c, and its principal values are 1.29, 1.82 and 2.62. The lowest lies 27° from the normal to a and b.", "The heat capacity is 3.08 MJ/(m³ K). In displacements as large as classical thermal motion's, the cubic forces are 25% of the harmonic ones. The strongest bonds set that figure, which says little of a loosely held atom. Over all the modes, most of which carry little heat, the phonons' widths are on average 9.9% of their frequencies, and would be 3.8% without four-phonon scattering. Four-phonon collisions make 39% of the scattering of those that carry the heat.", "Half of the heat is carried by phonons below 67 cm⁻¹, and nine tenths below 309, in a spectrum that reaches 3345 and whose widest gap runs from 1644 to 3272. Half is carried by free paths of over 4.2 nm, in modes that hold 1.4% of the heat capacity. Half is carried by phonons that are faster than 2.6 km/s, and half by those that live longer than 1.8 ps. These medians follow whichever modes still carry the heat, so more scattering can raise them. Those figures are of the mean over directions. In the worst one, half of the heat is carried by modes that hold 0.53% of the heat capacity, and the carriers' velocities have a median component that way of 1.7 km/s, and their lifetimes a median of 2.5 ps. In the best, those are 1.0%, 2.0 km/s and 1.5 ps.", "By frequency, in steps of 50 cm⁻¹ from zero, the shares of the heat are 29, 37, 12, 6, 2, 2, 3, 1 and 3%, with 3% above 450. By branch, counted from the lowest at each wavevector, the first 6 carry 25, 24, 16, 5, 4 and 2%, and the other 48 together 24%.", "These are the 8 modes with the largest shares of the heat on this mesh of 350 wavevectors, each with its number of equivalent wavevectors, its frequency, speed and lifetime, and their joint share: branch 3 at q = (0, 0, 1/5), ×2, 48 cm⁻¹, 5.0 km/s, 6.8 ps, 3.8%; branch 3 at q = (1/7, 0, −1/5), ×2, 61 cm⁻¹, 6.2 km/s, 2.8 ps, 2.4%; branch 2 at q = (1/7, 0, 0), ×2, 28 cm⁻¹, 3.4 km/s, 11 ps, 2.3%; branch 1 at q = (1/7, 1/5, 0), ×4, 29 cm⁻¹, 2.7 km/s, 8.1 ps, 2.1%; branch 2 at q = (1/7, 1/5, 0), ×4, 36 cm⁻¹, 3.5 km/s, 3.9 ps, 1.7%; branch 2 at q = (0, 1/5, 1/5), ×4, 42 cm⁻¹, 3.5 km/s, 3.4 ps, 1.6%; branch 1 at q = (0, 1/5, 1/5), ×4, 38 cm⁻¹, 2.8 km/s, 5.3 ps, 1.6%; branch 2 at q = (0, 0, 1/5), ×2, 33 cm⁻¹, 3.0 km/s, 7.4 ps, 1.4%. The modes nearest Γ also stand for the longer waves that the mesh misses, so their shares, and those of the lowest frequencies, depend on the mesh. The four-phonon rates are sampled at random, so the lifetime and share of a mode that is scattered mostly that way can be far off.", "It would be 58% higher without four-phonon scattering, the same with one isotope of each element, and the same by relaxation times, which treat every collision as resisting the flow. Tunnelling between modes gives 44% of it, or 0.85 W/(m K), which is left out of the shares of the heat above. Our own correction for the longest sound waves, which phono3py's mesh samples poorly, gives 7% of the conductivity. In grains of 100 nm, whose walls scatter every phonon, it is 1.82 W/(m K), or 95% as much. That includes 0.85 W/(m K) of tunnelling, which was calculated again with the walls' scattering added to the modes' widths. Of the heat in those grains, tunnelling aside, half is carried below 73 cm⁻¹ and nine tenths below 317, and the lowest three branches carry 62%. With tunnelling, the conductivity within such a grain is 2.25 W/(m K) along a, 1.75 along b and 2.03 along c. Tunnelling isn't calculated again for the mean values without four-phonon scattering and with one isotope of each element, but is held at 0.85 W/(m K).", "By the fitted force constants, the lowest optical mode at Γ is 57 cm⁻¹, with 74% of its kinetic energy on O (55% on O2 and 16% on O3) and 25% on Se; and the lowest mode of the waves that double the cell, at q = (0, 0, 1/2), is 50 cm⁻¹, with 48% of its kinetic energy on O (28% on O2 and 16% on O3) and 44% on Se. A mode can be low because its atoms are heavy, so these shares needn't show which atom is held most loosely.", "At 600 K its phonons are strongly damped. Heat then also shifts their frequencies, which is left out, and can change the value by a third or more. The widths and the four-phonon share may be too high, and the conductivity too low, since the crystal has stiff bonds, with phonons up to 3345 cm⁻¹, and where such bonds swing, as in a molecular ion, this method can overstate four-phonon scattering. Hydrogen's zero-point motion is large, and its effect on the force constants is left out. In our test, r²SCAN gave LiH 1.5 times its measured conductivity, and NaH 3 times a pressed pellet's.", "A separate calculation of its harmonic spectrum, by frozen waves, found no imaginary mode at its own wavevectors."]}, "run_times": {"this_property": ["Drawing of randomly displaced supercells: 2 s on 4 vCPUs (AMD EPYC).", "r²SCAN single point, 68 runs: from 6 s (72 atoms, 6 k-points) to 16 s (90 atoms, 12 k-points) on 16 vCPUs (AMD EPYC), summing to 12 min.", "r²SCAN single point, 14 runs: from 13 s (54 atoms, 4 k-points) to 23 s (54 atoms, 2×2×2 k-mesh) on 4 vCPUs (AMD EPYC), summing to 4.6 min.", "r²SCAN DFPT permittivity and Born charges with their ground state (18 atoms, 48 k-points, further k-points of its own for the field's response): 12 s on 16 vCPUs (AMD EPYC).", "phono3py and FourPhonon, phonon Boltzmann transport with three-phonon scattering and randomly sampled four-phonon processes, after a fit of force constants to given forces (18 atoms, 350 three-phonon q-points): 4.2 min on 16 vCPUs (Intel Xeon).", "Together these used 4.6 vCPU-hours."]}}